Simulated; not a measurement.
{"formula": "C9H8O4S", "space_group": "P-1", "property": "point defect", "of": {"defect": "C vacancy", "site_is_one_of": [["C", "2i", 0.0872, 0.4215, 0.276], ["C", "2i", 0.0892, 0.2974, 0.7901], ["C", "2i", 0.0874, 0.7147, 0.2957], ["C", "2i", 0.0865, 0.4475, 0.8001], ["C", "2i", 0.2469, 0.9794, 0.8264], ["C", "2i", 0.2593, 0.4361, 0.3607], ["C", "2i", 0.2587, 0.584, 0.369], ["C", "2i", 0.2612, 0.4692, 0.8898], ["C", "2i", 0.3555, 0.9956, 0.6797]]}, "method": {"name": "DD-RSH-CAM supercell at one k-point, with the atoms held where r²SCAN+rVV10 left them after a search in PBEsol, and corrected for its size", "program": "VASP 6.6.1, with our DFT code for the band gap and the permittivities, and pydefect 0.10.1 for the correction"}, "notes": ["Only the nearest neighbours are listed, so longer bonds may be left out.", "In our tests on nine oxides of Zn, Cd or main-group metals, DD-RSH-CAM's gap was always wider than the measured one, by 0.7 eV on average. So this gap may be too wide, and levels may lie nearer one edge or both than is given.", "The remaining notes are on the crystal's structure and ground state.", "In a crystal of molecules, the gap in r²SCAN+rVV10 was typically 35 to 45% narrower than by G₀W₀ in our tests."], "caution": "Some of these results are doubtful; see the notes after them.", "structure": {"cell": {"a": 4.93, "b": 9.193, "c": 10.487, "alpha": 69.69, "beta": 80.23, "gamma": 78.25}, "sites": [["C", "2i", 0.0872, 0.4215, 0.276], ["C", "2i", 0.0892, 0.2974, 0.7901], ["C", "2i", 0.0874, 0.7147, 0.2957], ["C", "2i", 0.0865, 0.4475, 0.8001], ["C", "2i", 0.2469, 0.9794, 0.8264], ["C", "2i", 0.2593, 0.4361, 0.3607], ["C", "2i", 0.2587, 0.584, 0.369], ["C", "2i", 0.2612, 0.4692, 0.8898], ["C", "2i", 0.3555, 0.9956, 0.6797], ["H", "2i", 0.0314, 0.9586, 0.8485], ["H", "2i", 0.0823, 0.3081, 0.2672], ["H", "2i", 0.102, 0.8265, 0.3043], ["H", "2i", 0.3718, 0.8754, 0.8904], ["H", "2i", 0.3023, 0.9407, 0.5266], ["H", "2i", 0.3931, 0.3339, 0.4188], ["H", "2i", 0.3944, 0.6006, 0.4322], ["H", "2i", 0.3697, 0.6166, 0.9539], ["O", "2i", 0.2136, 0.933, 0.6228], ["O", "2i", 0.2356, 0.6136, 0.8922], ["O", "2i", 0.4204, 0.3594, 0.9597], ["O", "2i", 0.4394, 0.9419, 0.3789], ["S", "2i", 0.307, 0.1321, 0.884]], "relaxed_in": "r²SCAN+rVV10", "starting_structure": "a measured one from the Crystallography Open Database"}, "values": {"host_band_gap_eV": 4.93, "stable_charges": null, "transition_levels": [{"charges": "0/-2", "above_valence_band_eV": null, "below_conduction_band_eV": null}]}, "ground_state": {"method": "r²SCAN+rVV10", "program": "our DFT code", "energy_above_hull_meV_per_atom": 179, "magnetic_order": "none"}, "notes_on_the_results": {"notes": ["Charges from +2 to −2 were calculated, in a supercell of 88 atoms whose images lie 9.5 Å apart. There, at one mean-value k-point, away from Γ, VASP relaxed 16 defect structures with PBEsol, and then, with r²SCAN+rVV10, the best at each charge that the defect held. A relaxation stops, often at its first step in the second functional, once it is predicted to gain under 4 meV more in the first or 8 meV in the second, and that gain is counted. One that runs out of steps may have up to 50 meV left. The size correction (after Kumagai and Oba) uses a static permittivity of 2.8 to 4.5 by axis. Of the nine sites that C has, only three were calculated.", "VASP then ran DD-RSH-CAM on two of the defect's structures and on the perfect cell, with the atoms held. Those are the states that were stable in r²SCAN or might become so, and the hybrid hasn't tested any other charge. The valence-band top is the perfect cell's highest level, moved by r²SCAN's step from its k-point to the true top, and the gap of 4.9 eV is DD-RSH-CAM's by our DFT code. DD-RSH-CAM's share of exact exchange falls from 100% at short range to 34% at long range, which is the inverse of the crystal's electronic permittivity, and is half way between at 0.4 Å.", "As the Fermi level rises through the gap, the defect's charge seems to go from 0 to −2. (0/−2) isn't settled: at a charge of −1, no state was found that holds its hole, but with a calculated band mass of 2.4 free-electron masses that would be bound too tightly for a hydrogen-like model. Whatever that state's energy, the charges 0 and −2 cross 2.01 eV above the valence-band top and 2.92 eV below the conduction-band bottom. The charge of 0 may not be stable at all, since the state at a charge of −1 may lie lower. No positive state was found to be stable in the gap.", "Counting from the valence-band top, the study from r²SCAN+rVV10's energies, in HSE06's gap of 3.3 eV, has (0/−2) unsettled at 1.06 eV.", "At a charge of 0, one O atom nearby moves 1.2 Å, into the empty site, and then has 1 C at 1.44 Å and 1 O at 1.48 Å. At a charge of −2, one H atom nearby moves 1.4 Å towards the site, and then has 1 C at 1.09 Å, while 2 other H atoms move 1.1 to 1.2 Å towards the site, and 4 atoms have between them formed 1 H–O bond of 0.99 Å and 1 C–O bond of 1.40 Å.", "At a charge of −2, DD-RSH-CAM leaves a force of 1.9 eV/Å, net of any in the perfect cell, on an atom, so that state might gain up to some tenths of an eV by relaxing.", "It didn't settle on every site, so a lower one may have been missed.", "The study in r²SCAN has these doubts, which the hybrid hasn't tested. A separate search, for the crystal's doping limits, found this defect lower, with a formation energy at the valence-band top of 3.74 eV at a charge of −1, though perhaps on another site. So a stable charge or a level may be missing or wrong here.", "The remaining notes are on the crystal's structure and ground state.", "Its volume ends 7% smaller than in the measured structure from which it began. The calculation leaves out thermal and zero-point expansion."], "on_the_method": {"known_error": "This sort of defect wasn't checked systematically, but donors' levels deeper than 0.1 eV were 0.4 eV from measured ones on average, and anion vacancies' 0.2 eV."}}, "run_times": {"this_property": ["Our DFT code, r²SCAN DFPT permittivity and Born charges with their ground state (44 atoms, 36 k-points, further k-points of its own for the field's response): 31 s on 16 vCPUs (Intel Xeon).", "Our DFT code, RPA@r²SCAN dielectric matrix at one q-point with its ground state (44 atoms, 2 k-points, 1,810 empty bands, 150 eV screening cutoff): 1.7 min on 16 vCPUs (Intel Xeon).", "Our DFT code, DD-RSH-CAM single point (44 atoms, 30 k-points): 4.3 min on 32 vCPUs (Intel Xeon).", "Our DFT code, DD-RSH-CAM's screened stand-in single point with band energies (44 atoms, 30 k-points, bands at 2 k-points): 5.4 min on 32 vCPUs (Intel Xeon).", "Our DFT code, r²SCAN single point, 2 runs (44 atoms): 6 s (24 k-points) and 16 s (96 k-points) on 16 vCPUs (AMD EPYC).", "Our DFT code, r²SCAN single point with band energies, 4 runs (44 atoms): from 10 s (54 k-points, bands at 4 k-points) to 16 s (24 k-points, bands at 46 k-points) on 16 vCPUs, summing to 53 s.", "Our DFT code, HSE06 single point with band energies (44 atoms, 30 k-points, bands at 2 k-points): 2.8 min on 32 vCPUs (Intel Xeon).", "Our DFT code, r²SCAN DFPT Γ-point phonons, permittivity and Born charges with their ground state (44 atoms, 36 k-points, further k-points of its own for the field's response): 2.4 min on 16 vCPUs (Intel Xeon).", "pydefect, finite-size charge corrections, 14 runs: 3 to 4 s each on 4 vCPUs, summing to 43 s.", "Its runs, timed or not, include those on the perfect crystal, and the semilocal search for the defect's structures."]}}